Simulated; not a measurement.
{"formula": "EuPtCd", "space_group": "Pnma", "property": "orbital make-up of the electronic states", "method": {"name": "r²SCAN, with Löwdin's projections of the states", "program": "our DFT code", "known_error": "In our tests on 61 crystals, our DFT code and VASP agreed within 0.05 eV on a centre and 1 point on a share nine times in ten, but another choice of orbitals often changes a share by 10 to 60% of itself, and typically moves a centre by 0.1 eV, or by 0.3 for an early metal's d and 0.7 for a metal's p."}, "notes": ["Our DFT code projects the states on free atoms' orbitals, made orthogonal by Löwdin's method, and our own script averages over energy, so counts and shares are approximate.", "A shell's centre is the mean energy of the middle 80% of its filled states, over all its element's atoms, and its marks are the means around their 10% and 90% points. Its count includes its share of the bonds, so a formally empty shell has one too.", "In our tests against measurement (in arXiv:1505.05245 and arXiv:2007.11150), r²SCAN put the d states of Zn and Cd 1.6 to 3.2 eV too high.", "Energies are from the Fermi level, and states are counted down to −12 eV, or −17 for Eu 5d and Cd 4d. A shell may have gaps between its marks, so its centre is a mean and needn't be a level. Weight in a distant band can pull a mark far out, and the centre too.", "Densities of states are of both spins, and are converged to about 5%, except beside narrow peaks and in dips. Those at the Fermi level are averaged over about 0.1 eV, so beside a steep edge they take in its tail.", "The rest of the states lies in shells that aren't named, such as most elements' outer s, or in no orbital, as between the atoms. Most metals' empty p shells aren't projected on, so their neighbours' counts and shares take in part of that weight.", "The d shell of Eu is wide enough to take in part of the neighbours' states, so its weight in the filled states and at the Fermi level can be too high.", "These states are calculated without spin–orbit coupling, which would split Eu 4f and Pt 5d.", "The remaining notes are on the crystal's structure and ground state.", "r²SCAN puts Eu's filled 4f levels too high, which narrows the gap of a compound of divalent Eu or closes it, and its volume can be 5% too small.", "r²SCAN can choose the wrong magnetic order in a metal."], "caution": "The crystal's structure or ground state is in some doubt; see the notes after the results.", "structure": {"cell": {"a": 7.369, "b": 4.33, "c": 8.67}, "sites": [["Eu", "4c", 0.0384, 0.25, 0.1791], ["Pt", "4c", 0.2561, 0.25, 0.8714], ["Cd", "4c", 0.1382, 0.25, 0.5619]], "relaxed_in": "r²SCAN", "starting_structure": "a calculated one from the Materials Project"}, "values": {"filled_shells": {"Eu 5d": {"electrons_per_atom": 1.8, "centre_eV": -2.79, "lower_mark_eV": -5.5, "upper_mark_eV": -0.5}, "Eu 4f": {"electrons_per_atom": 6.8, "centre_eV": -0.36, "lower_mark_eV": -0.5, "upper_mark_eV": -0.3}, "Pt 5d": {"electrons_per_atom": 9.2, "centre_eV": -2.98, "lower_mark_eV": -3.9, "upper_mark_eV": -2.3}, "Cd 4d": {"electrons_per_atom": 9.9, "centre_eV": -9.07, "lower_mark_eV": -9.3, "upper_mark_eV": -8.8}}, "states_at_the_fermi_level_per_eV_per_atom": 0.58, "mean_states_per_eV_per_atom_in_ranges_from_the_fermi_level": {"−1.5 to 0 eV": 1.81, "−0.3 to 0 eV": 2.13, "0 to 0.3 eV": 0.55, "0 to 1.5 eV": 0.57}, "shares_at_the_fermi_level_percent": {"Eu 4f": 36, "Eu 5d": 25, "Pt 5d": 8, "the rest": 30}, "states_at_the_fermi_level_per_eV_per_atom_of_its_element": {"Eu 5d": 0.44, "Eu 4f": 0.62, "Pt 5d": 0.14, "Cd 4d": 0.006}}, "ground_state": {"method": "r²SCAN", "program": "our DFT code", "energy_above_hull_meV_per_atom": 0, "magnetic_order": "ferromagnetic", "kind_of_order_is_decided_in_this_method": false}, "notes_on_the_results": {"notes": ["Within 1.5 eV of the Fermi level the density of states, per eV and atom and averaged over about 0.1 eV, is highest (8.86) at −0.35 eV. It stays above half of that from −0.47 to −0.23 eV. Within 1.5 eV of the Fermi level it is lowest (0.32) at −1.00 eV.", "The remaining notes are on the crystal's structure and ground state.", "Learned potentials relaxed some other structures of this formula and put them higher, and DFT didn't calculate them, so one may still be lower.", "The magnetic order is undecided, since the lowest states are too close to rank with confidence.", "Spin–orbit coupling takes the ground state's density of states at the Fermi level from 0.58 to 0.85 per eV per atom. So large a change may come from a sharp peak, and is then unreliable."]}, "run_times": {"this_property": ["Our DFT code, r²SCAN single point with density of states (12 atoms, 160 k-points, 1,080-point k-mesh for the density of states, spin-polarised): 2.5 min on 16 vCPUs (Intel Xeon)."]}}